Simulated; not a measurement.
{"material": "amorphous Si₀.₉Pr₀.₁O₁.₉₅ on GaN", "family": "amorphous insulators on GaN and silicon carbide", "design": {"channel": "GaN", "host": "Si", "guest": "Pr", "share": 0.1, "nitrogen": 0}, "what": "one periodic stack of amorphous Si₀.₉Pr₀.₁O₁.₉₅ and GaN(0001), with two interfaces", "formula": "Ga120Pr4H18N120O87Si36", "method": "Quenched from the melt with the learned potential PET-MAD, and partly relaxed in r²SCAN (our DFT code) with the channel's inner planes held. The barriers use this stack's line-up, HSE06 edges for the channel, and dielectric-dependent PBE0 edges for the vibrating glass. The channel is two mirrored halves, whose backs are capped with hydrogen and face each other across a gap.", "check_against_measurements": {"summary": "Barriers for holes were compared with 18 photoemission values from three groups, mostly of simple oxides on GaN. A change of insulator within one group's values was 0.63 eV off, against 1.03 eV for predicting no change, but among the metal oxides alone it was hardly better than predicting no change. Barriers for electrons failed the same check (1.6 eV off, no better than no change), and oxynitrides, the interface's own dipole and the other properties are unchecked.", "properties": {"barrier for holes": {"bar": "missed, with an error in a change of 0.63 eV, where 0.5 was allowed and predicting no change gives 1.03", "least_change_taken_as_resolved": "0.65 eV"}}, "failed": {"barrier for electrons": "an error in a change of 1.63 eV, against a bar of 0.50 and 1.60 for predicting no change"}}, "known_limit": "Against 12 measured cases on GaN and SiC, ten of this method's conduction edges were within about 0.8 eV, as often high as low. MgO's was about 3 eV too low, and that of an oxide of Al and Ti 1.5 eV too high. So a change in the barrier for electrons between insulators was no better than predicting none. Where our DFT code holds a lanthanide's 4f shell in the core, it uses pslibrary's PAW files with an added f projector. That projector was set by agreement with VASP, so a repeat in VASP isn't wholly independent.", "caveats": ["The learned potential treated Pr as La. DFT has Pr with its 4f shell in the core, so the edges leave out any 4f levels.", "By our own rule, a cell is partly crystallised if its cations' strongest Bragg peak is over half a perfect crystal's. Glassy ones have 0.15 to 0.4 of it, and some lie between.", "The hybrid's gaps of these glasses can miss those of real films by about 2 eV either way. Silica's is 9.9 eV against a measured 8.9 (Afanas'ev and Stesmans, 2000), and MgO's barriers on GaN are 2.3 eV for holes and 0.1 for electrons, against a measured 1.2 and 2.8 (Supardan and colleagues, 2019)."], "against_photoemission": "This very pair wasn't compared. In the check's SiO₂ on GaN, the barrier for holes is within 0.1 eV of the median of 2 series of measurements (whose values span 1.2 eV). This design may miss by another amount.", "quench_ps": 13.8, "partly_crystallised": false, "strongest_bragg_peak_of_the_cations": 0.192, "barriers_ev": {"electrons": 3.459, "holes": 2.259}, "r2scan_gap_at_one_k_point_ev": 1.46, "largest_force_left_ev_angstrom": 0.077, "structure_from_learned_potential": {"lattice_angstrom": [[9.567, 5.524, 0.0], [-9.567, 5.524, 0.0], [0.0, 0.0, 46.783]], "sites_fractional": [["Ga", 0.0061, 0.5038, 0.6011], ["Ga", 0.1711, 0.8392, 0.5973], ["Ga", 0.0032, 0.9993, 0.6017], ["Ga", 0.1668, 0.33, 0.6031], ["Ga", 0.3344, 0.6656, 0.6], ["Ga", 0.3482, 0.1684, 0.5978], ["Ga", 0.4928, 0.4936, 0.5985], ["Ga", 0.6673, 0.8308, 0.5987], ["Ga", 0.4997, 0.0044, 0.6002], ["Ga", 0.6646, 0.343, 0.6014], ["Ga", 0.8391, 0.6647, 0.6047], ["Ga", 0.8338, 0.1686, 0.5964], ["N", 0.1693, 0.669, 0.5862], ["N", 0.3385, 0.0001, 0.5832], ["N", 0.1737, 0.167, 0.5881], ["N", 0.3275, 0.496, 0.5862], ["N", 0.5015, 0.8321, 0.5863], ["N", 0.5043, 0.3382, 0.5833], ["N", 0.6691, 0.6639, 0.5887], ["N", 0.8352, 0.9981, 0.5861], ["N", 0.6672, 0.1743, 0.5864], ["N", 0.8415, 0.504, 0.5871], ["N", 0.9992, 0.8336, 0.5866], ["N", 0.0047, 0.3356, 0.587], ["Ga", 0.1668, 0.6667, 0.5445], ["Ga", 0.3343, 0.0001, 0.543], ["Ga", 0.1678, 0.167, 0.5454], ["Ga", 0.3319, 0.4988, 0.5446], ["Ga", 0.4997, 0.8331, 0.5445], ["Ga", 0.5011, 0.3338, 0.5431], ["Ga", 0.6679, 0.6658, 0.5453], ["Ga", 0.834, 0.9992, 0.5442], ["Ga", 0.6654, 0.1682, 0.5446], ["Ga", 0.8346, 0.5009, 0.5453], ["Ga", 0.999, 0.833, 0.5449], ["Ga", 0.0019, 0.3349, 0.5447], ["N", 0.0, 0.5, 0.5305], ["N", 0.1667, 0.8333, 0.5305], ["N", 0.0, 0.0, 0.5305], ["N", 0.1667, 0.3333, 0.5305], ["N", 0.3333, 0.6667, 0.5305], ["N", 0.3333, 0.1667, 0.5305], ["N", 0.5, 0.5, 0.5305], ["N", 0.6667, 0.8333, 0.5305], ["N", 0.5, 0.0, 0.5305], ["N", 0.6667, 0.3333, 0.5305], ["N", 0.8333, 0.6667, 0.5305], ["N", 0.8333, 0.1667, 0.5305], ["Ga", 0.0, 0.5, 0.4887], ["Ga", 0.1667, 0.8333, 0.4887], ["Ga", 0.0, 0.0, 0.4887], ["Ga", 0.1667, 0.3333, 0.4887], ["Ga", 0.3333, 0.6667, 0.4887], ["Ga", 0.3333, 0.1667, 0.4887], ["Ga", 0.5, 0.5, 0.4887], ["Ga", 0.6667, 0.8333, 0.4887], ["Ga", 0.5, 0.0, 0.4887], ["Ga", 0.6667, 0.3333, 0.4887], ["Ga", 0.8333, 0.6667, 0.4887], ["Ga", 0.8333, 0.1667, 0.4887], ["N", 0.1667, 0.6667, 0.475], ["N", 0.3333, 1.0, 0.475], ["N", 0.1667, 0.1667, 0.475], ["N", 0.3333, 0.5, 0.475], ["N", 0.5, 0.8333, 0.475], ["N", 0.5, 0.3333, 0.475], ["N", 0.6667, 0.6667, 0.475], ["N", 0.8333, 1.0, 0.475], ["N", 0.6667, 0.1667, 0.475], ["N", 0.8333, 0.5, 0.475], ["N", 0.0, 0.8333, 0.475], ["N", 1.0, 0.3333, 0.475], ["Ga", 0.1667, 0.6667, 0.4332], ["Ga", 0.3333, 1.0, 0.4332], ["Ga", 0.1667, 0.1667, 0.4332], ["Ga", 0.3333, 0.5, 0.4332], ["Ga", 0.5, 0.8333, 0.4332], ["Ga", 0.5, 0.3333, 0.4332], ["Ga", 0.6667, 0.6667, 0.4332], ["Ga", 0.8333, 1.0, 0.4332], ["Ga", 0.6667, 0.1667, 0.4332], ["Ga", 0.8333, 0.5, 0.4332], ["Ga", 0.0, 0.8333, 0.4332], ["Ga", 1.0, 0.3333, 0.4332], ["N", 0.0, 0.5, 0.4195], ["N", 0.1667, 0.8333, 0.4195], ["N", 0.0, 0.0, 0.4195], ["N", 0.1667, 0.3333, 0.4195], ["N", 0.3333, 0.6667, 0.4195], ["N", 0.3333, 0.1667, 0.4195], ["N", 0.5, 0.5, 0.4195], ["N", 0.6667, 0.8333, 0.4195], ["N", 0.5, 0.0, 0.4195], ["N", 0.6667, 0.3333, 0.4195], ["N", 0.8333, 0.6667, 0.4195], ["N", 0.8333, 0.1667, 0.4195], ["Ga", 0.0, 0.5, 0.3777], ["Ga", 0.1667, 0.8333, 0.3777], ["Ga", 0.0, 0.0, 0.3777], ["Ga", 0.1667, 0.3333, 0.3777], ["Ga", 0.3333, 0.6667, 0.3777], ["Ga", 0.3333, 0.1667, 0.3777], ["Ga", 0.5, 0.5, 0.3777], ["Ga", 0.6667, 0.8333, 0.3777], ["Ga", 0.5, 0.0, 0.3777], ["Ga", 0.6667, 0.3333, 0.3777], ["Ga", 0.8333, 0.6667, 0.3777], ["Ga", 0.8333, 0.1667, 0.3777], ["N", 0.1667, 0.6667, 0.364], ["N", 0.3333, 1.0, 0.364], ["N", 0.1667, 0.1667, 0.364], ["N", 0.3333, 0.5, 0.364], ["N", 0.5, 0.8333, 0.364], ["N", 0.5, 0.3333, 0.364], ["N", 0.6667, 0.6667, 0.364], ["N", 0.8333, 1.0, 0.364], ["N", 0.6667, 0.1667, 0.364], ["N", 0.8333, 0.5, 0.364], ["N", 0.0, 0.8333, 0.364], ["N", 1.0, 0.3333, 0.364], ["H", 0.3333, 1.0, 0.3422], ["H", 0.1667, 0.1667, 0.3422], ["H", 0.3333, 0.5, 0.3422], ["H", 0.5, 0.8333, 0.3422], ["H", 0.6667, 0.6667, 0.3422], ["H", 0.6667, 0.1667, 0.3422], ["H", 0.8333, 0.5, 0.3422], ["H", 0.0, 0.8333, 0.3422], ["H", 1.0, 0.3333, 0.3422], ["Ga", 0.9941, 0.4947, 0.9982], ["Ga", 0.165, 0.8331, 0.0039], ["Ga", 0.9915, 0.995, 0.0041], ["Ga", 0.1625, 0.3324, 0.9994], ["Ga", 0.3452, 0.6717, 0.0016], ["Ga", 0.3327, 0.1683, 0.0019], ["Ga", 0.4903, 0.4947, 0.999], ["Ga", 0.6502, 0.8359, 0.9973], ["Ga", 0.4858, 0.9959, 0.9992], ["Ga", 0.6635, 0.3376, 0.9996], ["Ga", 0.8265, 0.6617, 0.0033], ["Ga", 0.8188, 0.1491, 0.0009], ["N", 0.1671, 0.6631, 0.0113], ["N", 0.3268, 0.9996, 0.0161], ["N", 0.1612, 0.1636, 0.0131], ["N", 0.3264, 0.4968, 0.0148], ["N", 0.4986, 0.8446, 0.0163], ["N", 0.4984, 0.3355, 0.0144], ["N", 0.661, 0.6686, 0.0114], ["N", 0.8271, 0.9929, 0.0161], ["N", 0.6587, 0.1649, 0.0111], ["N", 0.8331, 0.4996, 0.0151], ["N", 0.9946, 0.8289, 0.0151], ["N", 0.9884, 0.3243, 0.0118], ["Ga", 0.167, 0.6651, 0.055], ["Ga", 0.334, 0.0004, 0.0567], ["Ga", 0.1668, 0.1672, 0.0556], ["Ga", 0.3328, 0.4994, 0.0557], ["Ga", 0.5008, 0.8354, 0.0565], ["Ga", 0.5005, 0.3345, 0.0556], ["Ga", 0.6648, 0.6675, 0.0546], ["Ga", 0.8317, 0.9989, 0.0567], ["Ga", 0.6649, 0.1662, 0.0547], ["Ga", 0.8336, 0.4994, 0.056], ["Ga", 0.9993, 0.8327, 0.0569], ["Ga", 0.9986, 0.3321, 0.0546], ["N", 0.0, 0.5, 0.0692], ["N", 0.1667, 0.8333, 0.0692], ["N", 0.0, 0.0, 0.0692], ["N", 0.1667, 0.3333, 0.0692], ["N", 0.3333, 0.6667, 0.0692], ["N", 0.3333, 0.1667, 0.0692], ["N", 0.5, 0.5, 0.0692], ["N", 0.6667, 0.8333, 0.0692], ["N", 0.5, 0.0, 0.0692], ["N", 0.6667, 0.3333, 0.0692], ["N", 0.8333, 0.6667, 0.0692], ["N", 0.8333, 0.1667, 0.0692], ["Ga", 0.0, 0.5, 0.111], ["Ga", 0.1667, 0.8333, 0.111], ["Ga", 0.0, 0.0, 0.111], ["Ga", 0.1667, 0.3333, 0.111], ["Ga", 0.3333, 0.6667, 0.111], ["Ga", 0.3333, 0.1667, 0.111], ["Ga", 0.5, 0.5, 0.111], ["Ga", 0.6667, 0.8333, 0.111], ["Ga", 0.5, 0.0, 0.111], ["Ga", 0.6667, 0.3333, 0.111], ["Ga", 0.8333, 0.6667, 0.111], ["Ga", 0.8333, 0.1667, 0.111], ["N", 0.1667, 0.6667, 0.1247], ["N", 0.3333, 1.0, 0.1247], ["N", 0.1667, 0.1667, 0.1247], ["N", 0.3333, 0.5, 0.1247], ["N", 0.5, 0.8333, 0.1247], ["N", 0.5, 0.3333, 0.1247], ["N", 0.6667, 0.6667, 0.1247], ["N", 0.8333, 1.0, 0.1247], ["N", 0.6667, 0.1667, 0.1247], ["N", 0.8333, 0.5, 0.1247], ["N", 0.0, 0.8333, 0.1247], ["N", 1.0, 0.3333, 0.1247], ["Ga", 0.1667, 0.6667, 0.1665], ["Ga", 0.3333, 1.0, 0.1665], ["Ga", 0.1667, 0.1667, 0.1665], ["Ga", 0.3333, 0.5, 0.1665], ["Ga", 0.5, 0.8333, 0.1665], ["Ga", 0.5, 0.3333, 0.1665], ["Ga", 0.6667, 0.6667, 0.1665], ["Ga", 0.8333, 1.0, 0.1665], ["Ga", 0.6667, 0.1667, 0.1665], ["Ga", 0.8333, 0.5, 0.1665], ["Ga", 0.0, 0.8333, 0.1665], ["Ga", 1.0, 0.3333, 0.1665], ["N", 0.0, 0.5, 0.1802], ["N", 0.1667, 0.8333, 0.1802], ["N", 0.0, 0.0, 0.1802], ["N", 0.1667, 0.3333, 0.1802], ["N", 0.3333, 0.6667, 0.1802], ["N", 0.3333, 0.1667, 0.1802], ["N", 0.5, 0.5, 0.1802], ["N", 0.6667, 0.8333, 0.1802], ["N", 0.5, 0.0, 0.1802], ["N", 0.6667, 0.3333, 0.1802], ["N", 0.8333, 0.6667, 0.1802], ["N", 0.8333, 0.1667, 0.1802], ["Ga", 0.0, 0.5, 0.2221], ["Ga", 0.1667, 0.8333, 0.2221], ["Ga", 0.0, 0.0, 0.2221], ["Ga", 0.1667, 0.3333, 0.2221], ["Ga", 0.3333, 0.6667, 0.2221], ["Ga", 0.3333, 0.1667, 0.2221], ["Ga", 0.5, 0.5, 0.2221], ["Ga", 0.6667, 0.8333, 0.2221], ["Ga", 0.5, 0.0, 0.2221], ["Ga", 0.6667, 0.3333, 0.2221], ["Ga", 0.8333, 0.6667, 0.2221], ["Ga", 0.8333, 0.1667, 0.2221], ["N", 0.1667, 0.6667, 0.2357], ["N", 0.3333, 1.0, 0.2357], ["N", 0.1667, 0.1667, 0.2357], ["N", 0.3333, 0.5, 0.2357], ["N", 0.5, 0.8333, 0.2357], ["N", 0.5, 0.3333, 0.2357], ["N", 0.6667, 0.6667, 0.2357], ["N", 0.8333, 1.0, 0.2357], ["N", 0.6667, 0.1667, 0.2357], ["N", 0.8333, 0.5, 0.2357], ["N", 0.0, 0.8333, 0.2357], ["N", 1.0, 0.3333, 0.2357], ["H", 0.3333, 1.0, 0.2575], ["H", 0.1667, 0.1667, 0.2575], ["H", 0.3333, 0.5, 0.2575], ["H", 0.5, 0.8333, 0.2575], ["H", 0.6667, 0.6667, 0.2575], ["H", 0.6667, 0.1667, 0.2575], ["H", 0.8333, 0.5, 0.2575], ["H", 0.0, 0.8333, 0.2575], ["H", 1.0, 0.3333, 0.2575], ["Si", 0.883, 0.3494, 0.7427], ["O", 0.9159, 0.472, 0.7192], ["Si", 0.691, 0.7672, 0.902], ["O", 0.4187, 0.4771, 0.8251], ["O", 0.3503, 0.9606, 0.7495], ["O", 0.1182, 0.2871, 0.643], ["Si", 0.226, 0.8864, 0.6673], ["Si", 0.7727, 0.5175, 0.8248], ["O", 0.7702, 0.3326, 0.7662], ["O", 0.1732, 0.3464, 0.9613], ["O", 0.1888, 0.3296, 0.9039], ["O", 0.0321, 0.5127, 0.6416], ["O", 0.3494, 0.7366, 0.7396], ["O", 0.2844, 0.0066, 0.9161], ["O", 0.2058, 0.7243, 0.8445], ["Si", 0.3964, 0.6982, 0.8904], ["O", 0.8204, 0.5159, 0.9136], ["O", 0.5621, 0.7565, 0.8834], ["Si", 0.1147, 0.1524, 0.6587], ["O", 0.1605, 0.1268, 0.8284], ["O", 0.754, 0.6538, 0.8243], ["Si", 0.6355, 0.8352, 0.7841], ["O", 0.0772, 0.2023, 0.7498], ["O", 0.3151, 0.6304, 0.6386], ["O", 0.7975, 0.9288, 0.9126], ["O", 0.2556, 0.9639, 0.8479], ["O", 0.2963, 0.071, 0.7932], ["Si", 0.5763, 0.452, 0.655], ["Si", 0.3741, 0.539, 0.7997], ["Si", 0.8423, 0.0064, 0.9431], ["O", 0.3616, 0.8244, 0.8871], ["Pr", 0.5704, 0.9822, 0.7201], ["O", 0.4985, 0.2338, 0.7597], ["O", 0.4594, 0.1741, 0.6295], ["Si", 0.1208, 0.2544, 0.9326], ["Si", 0.859, 0.8108, 0.8134], ["O", 0.0152, 0.8522, 0.9172], ["O", 0.8132, 0.145, 0.6355], ["Si", 0.9277, 0.7842, 0.6736], ["O", 0.7713, 0.6974, 0.8869], ["O", 0.6912, 0.3953, 0.9624], ["O", 0.7146, 0.0529, 0.6816], ["Si", 0.7245, 0.5291, 0.8877], ["Si", 0.295, 0.1005, 0.8273], ["O", 0.6411, 0.9168, 0.756], ["O", 0.531, 0.9786, 0.6377], ["O", 0.2614, 0.5817, 0.8113], ["O", 0.6513, 0.3916, 0.8064], ["O", 0.1624, 0.4932, 0.6854], ["O", 0.3713, 0.0258, 0.68], ["O", 0.1224, 0.7448, 0.7258], ["O", 0.2653, 0.1687, 0.6604], ["O", 0.773, 0.4836, 0.8585], ["Si", 0.1413, 0.012, 0.9093], ["O", 0.9459, 0.1695, 0.9384], ["O", 0.9077, 0.6421, 0.7571], ["O", 0.6339, 0.695, 0.9331], ["O", 0.1395, 0.1131, 0.934], ["Si", 0.1033, 0.3235, 0.7725], ["O", 0.8267, 0.2127, 0.7237], ["O", 0.8291, 0.8477, 0.684], ["Pr", 0.3612, 0.3662, 0.868], ["O", 0.0045, 0.017, 0.6411], ["Si", 0.0322, 0.0628, 0.8503], ["Si", 0.1923, 0.5726, 0.8417], ["O", 0.1477, 0.8831, 0.9643], ["O", 0.1628, 0.7358, 0.7795], ["O", 0.4769, 0.7145, 0.9716], ["Si", 0.9571, 0.6343, 0.7245], ["O", 0.3645, 0.1536, 0.9646], ["O", 0.0387, 0.4309, 0.8445], ["O", 0.5818, 0.1258, 0.7976], ["O", 0.2729, 0.4235, 0.7752], ["O", 0.9238, 0.5624, 0.8096], ["O", 0.7836, 0.8402, 0.7875], ["O", 0.6967, 0.4501, 0.6355], ["O", 0.9004, 0.9177, 0.8402], ["O", 0.8845, 0.6615, 0.698], ["O", 0.8763, 0.6716, 0.9613], ["O", 0.4215, 0.2268, 0.8426], ["O", 0.4484, 0.4364, 0.6357], ["Si", 0.34, 0.0973, 0.76], ["O", 0.3072, 0.3523, 0.7173], ["Si", 0.411, 0.171, 0.6621], ["O", 0.0356, 0.4102, 0.758], ["O", 0.9876, 0.1787, 0.8559], ["Si", 0.3329, 0.8769, 0.8555], ["Si", 0.0017, 0.6891, 0.7865], ["O", 0.2245, 0.7433, 0.6753], ["Si", 0.6257, 0.0558, 0.8229], ["O", 0.6736, 0.8515, 0.6427], ["Pr", 0.3649, 0.5708, 0.7125], ["Si", 0.1837, 0.597, 0.6584], ["Si", 0.9889, 0.83, 0.9505], ["Si", 0.9516, 0.2679, 0.8332], ["O", 0.5231, 0.3178, 0.6775], ["O", 0.6347, 0.9223, 0.8122], ["O", 0.2345, 0.1047, 0.737], ["O", 0.4115, 0.9432, 0.9622], ["Si", 0.6245, 0.2744, 0.7828], ["O", 0.5612, 0.777, 0.6951], ["O", 0.967, 0.4962, 0.9594], ["O", 0.4952, 0.9799, 0.8453], ["O", 0.0012, 0.8222, 0.801], ["O", 0.1072, 0.0516, 0.8793], ["O", 0.7283, 0.9923, 0.9671], ["Si", 0.2454, 0.7888, 0.749], ["Pr", 0.9321, 0.2927, 0.6774], ["Si", 0.8344, 0.503, 0.9472], ["O", 0.0161, 0.2622, 0.8022], ["O", 0.4555, 0.4759, 0.9607], ["Si", 0.1759, 0.2034, 0.7234], ["O", 0.0746, 0.157, 0.6935], ["O", 0.5049, 0.6735, 0.7841], ["Si", 0.4752, 0.614, 0.9454], ["O", 0.3721, 0.6216, 0.9213], ["O", 0.8909, 0.7226, 0.642], ["O", 0.2958, 0.5745, 0.8678], ["O", 0.092, 0.8895, 0.6809], ["O", 0.5614, 0.4449, 0.8934], ["Si", 0.6777, 0.0075, 0.649], ["O", 0.7796, 0.1863, 0.8337], ["Si", 0.3201, 0.0074, 0.9499], ["O", 0.9234, 0.9279, 0.963], ["O", 0.6188, 0.5986, 0.6725], ["O", 0.2186, 0.8949, 0.6338], ["Si", 0.6686, 0.7653, 0.6738]]}, "structure_after_r2scan": {"lattice_angstrom": [[9.567, 5.524, 0.0], [-9.567, 5.524, 0.0], [0.0, 0.0, 46.783]], "sites_fractional": [["Ga", 0.0064, 0.5024, 0.6013], ["Ga", 0.1705, 0.8391, 0.5972], ["Ga", 0.003, 0.9985, 0.6013], ["Ga", 0.1672, 0.3295, 0.6027], ["Ga", 0.3345, 0.6658, 0.5996], ["Ga", 0.3483, 0.1672, 0.5976], ["Ga", 0.4925, 0.4934, 0.5981], ["Ga", 0.6675, 0.8307, 0.5985], ["Ga", 0.5006, 0.0044, 0.5997], ["Ga", 0.6637, 0.3421, 0.6009], ["Ga", 0.8376, 0.6626, 0.6046], ["Ga", 0.8346, 0.1692, 0.5963], ["N", 0.1688, 0.6687, 0.5864], ["N", 0.3388, 0.9996, 0.583], ["N", 0.1741, 0.1665, 0.5879], ["N", 0.3274, 0.496, 0.5859], ["N", 0.5019, 0.832, 0.586], ["N", 0.5037, 0.3378, 0.583], ["N", 0.6689, 0.6638, 0.5885], ["N", 0.8352, 0.9984, 0.586], ["N", 0.668, 0.1743, 0.5861], ["N", 0.8424, 0.5032, 0.587], ["N", 0.9985, 0.8326, 0.5864], ["N", 0.0054, 0.3353, 0.5868], ["Ga", 0.1666, 0.6666, 0.5446], ["Ga", 0.3344, 0.0001, 0.5429], ["Ga", 0.1679, 0.1671, 0.5453], ["Ga", 0.3318, 0.4988, 0.5445], ["Ga", 0.4998, 0.8331, 0.5444], ["Ga", 0.501, 0.3338, 0.543], ["Ga", 0.668, 0.6659, 0.5453], ["Ga", 0.834, 0.9993, 0.5442], ["Ga", 0.6656, 0.1683, 0.5445], ["Ga", 0.8349, 0.501, 0.5454], ["Ga", 0.9989, 0.8329, 0.545], ["Ga", 0.0021, 0.3351, 0.5447], ["N", 0.0, 0.5, 0.5305], ["N", 0.1667, 0.8333, 0.5305], ["N", 0.0, 0.0, 0.5305], ["N", 0.1667, 0.3333, 0.5305], ["N", 0.3333, 0.6667, 0.5305], ["N", 0.3333, 0.1667, 0.5305], ["N", 0.5, 0.5, 0.5305], ["N", 0.6667, 0.8333, 0.5305], ["N", 0.5, 0.0, 0.5305], ["N", 0.6667, 0.3333, 0.5305], ["N", 0.8333, 0.6667, 0.5305], ["N", 0.8333, 0.1667, 0.5305], ["Ga", 0.0, 0.5, 0.4887], ["Ga", 0.1667, 0.8333, 0.4887], ["Ga", 0.0, 0.0, 0.4887], ["Ga", 0.1667, 0.3333, 0.4887], ["Ga", 0.3333, 0.6667, 0.4887], ["Ga", 0.3333, 0.1667, 0.4887], ["Ga", 0.5, 0.5, 0.4887], ["Ga", 0.6667, 0.8333, 0.4887], ["Ga", 0.5, 0.0, 0.4887], ["Ga", 0.6667, 0.3333, 0.4887], ["Ga", 0.8333, 0.6667, 0.4887], ["Ga", 0.8333, 0.1667, 0.4887], ["N", 0.1667, 0.6667, 0.475], ["N", 0.3333, 1.0, 0.475], ["N", 0.1667, 0.1667, 0.475], ["N", 0.3333, 0.5, 0.475], ["N", 0.5, 0.8333, 0.475], ["N", 0.5, 0.3333, 0.475], ["N", 0.6667, 0.6667, 0.475], ["N", 0.8333, 1.0, 0.475], ["N", 0.6667, 0.1667, 0.475], ["N", 0.8333, 0.5, 0.475], ["N", 0.0, 0.8333, 0.475], ["N", 1.0, 0.3333, 0.475], ["Ga", 0.1667, 0.6667, 0.4332], ["Ga", 0.3333, 1.0, 0.4332], ["Ga", 0.1667, 0.1667, 0.4332], ["Ga", 0.3333, 0.5, 0.4332], ["Ga", 0.5, 0.8333, 0.4332], ["Ga", 0.5, 0.3333, 0.4332], ["Ga", 0.6667, 0.6667, 0.4332], ["Ga", 0.8333, 1.0, 0.4332], ["Ga", 0.6667, 0.1667, 0.4332], ["Ga", 0.8333, 0.5, 0.4332], ["Ga", 0.0, 0.8333, 0.4332], ["Ga", 1.0, 0.3333, 0.4332], ["N", 0.0, 0.5, 0.4195], ["N", 0.1667, 0.8333, 0.4195], ["N", 0.0, 0.0, 0.4195], ["N", 0.1667, 0.3333, 0.4195], ["N", 0.3333, 0.6667, 0.4195], ["N", 0.3333, 0.1667, 0.4195], ["N", 0.5, 0.5, 0.4195], ["N", 0.6667, 0.8333, 0.4195], ["N", 0.5, 0.0, 0.4195], ["N", 0.6667, 0.3333, 0.4195], ["N", 0.8333, 0.6667, 0.4195], ["N", 0.8333, 0.1667, 0.4195], ["Ga", 0.0, 0.5, 0.3777], ["Ga", 0.1667, 0.8333, 0.3777], ["Ga", 0.0, 0.0, 0.3777], ["Ga", 0.1667, 0.3333, 0.3777], ["Ga", 0.3333, 0.6667, 0.3777], ["Ga", 0.3333, 0.1667, 0.3777], ["Ga", 0.5, 0.5, 0.3777], ["Ga", 0.6667, 0.8333, 0.3777], ["Ga", 0.5, 0.0, 0.3777], ["Ga", 0.6667, 0.3333, 0.3777], ["Ga", 0.8333, 0.6667, 0.3777], ["Ga", 0.8333, 0.1667, 0.3777], ["N", 0.1667, 0.6667, 0.364], ["N", 0.3333, 1.0, 0.364], ["N", 0.1667, 0.1667, 0.364], ["N", 0.3333, 0.5, 0.364], ["N", 0.5, 0.8333, 0.364], ["N", 0.5, 0.3333, 0.364], ["N", 0.6667, 0.6667, 0.364], ["N", 0.8333, 1.0, 0.364], ["N", 0.6667, 0.1667, 0.364], ["N", 0.8333, 0.5, 0.364], ["N", 0.0, 0.8333, 0.364], ["N", 1.0, 0.3333, 0.364], ["H", 0.3333, 1.0, 0.3422], ["H", 0.1667, 0.1667, 0.3422], ["H", 0.3333, 0.5, 0.3422], ["H", 0.5, 0.8333, 0.3422], ["H", 0.6667, 0.6667, 0.3422], ["H", 0.6667, 0.1667, 0.3422], ["H", 0.8333, 0.5, 0.3422], ["H", 0.0, 0.8333, 0.3422], ["H", 1.0, 0.3333, 0.3422], ["Ga", 0.9961, 0.4947, 0.9979], ["Ga", 0.1664, 0.833, 0.0039], ["Ga", 0.9919, 0.9946, 0.0037], ["Ga", 0.1644, 0.3317, 0.9979], ["Ga", 0.3485, 0.6722, 0.0008], ["Ga", 0.3339, 0.1674, 0.0009], ["Ga", 0.4925, 0.4941, 0.9986], ["Ga", 0.6524, 0.8349, 0.9975], ["Ga", 0.4873, 0.9956, 0.9989], ["Ga", 0.6648, 0.3365, 0.9992], ["Ga", 0.8278, 0.661, 0.0034], ["Ga", 0.8194, 0.1482, 0.9992], ["N", 0.1694, 0.6633, 0.0112], ["N", 0.3285, 0.9996, 0.0159], ["N", 0.1624, 0.1632, 0.0127], ["N", 0.3279, 0.4967, 0.014], ["N", 0.5001, 0.8438, 0.0161], ["N", 0.4993, 0.3343, 0.014], ["N", 0.6623, 0.6677, 0.0118], ["N", 0.8272, 0.9922, 0.0157], ["N", 0.6601, 0.1642, 0.011], ["N", 0.8345, 0.499, 0.015], ["N", 0.9958, 0.8291, 0.015], ["N", 0.9905, 0.3235, 0.011], ["Ga", 0.1673, 0.665, 0.0549], ["Ga", 0.3342, 0.0008, 0.0565], ["Ga", 0.1671, 0.1673, 0.0552], ["Ga", 0.3327, 0.4993, 0.0553], ["Ga", 0.5007, 0.8354, 0.0564], ["Ga", 0.5005, 0.3342, 0.0554], ["Ga", 0.665, 0.6673, 0.0547], ["Ga", 0.8316, 0.9988, 0.0564], ["Ga", 0.6652, 0.166, 0.0544], ["Ga", 0.8336, 0.4992, 0.056], ["Ga", 0.9993, 0.8328, 0.0568], ["Ga", 0.9987, 0.3316, 0.0542], ["N", 0.0, 0.5, 0.0692], ["N", 0.1667, 0.8333, 0.0692], ["N", 0.0, 0.0, 0.0692], ["N", 0.1667, 0.3333, 0.0692], ["N", 0.3333, 0.6667, 0.0692], ["N", 0.3333, 0.1667, 0.0692], ["N", 0.5, 0.5, 0.0692], ["N", 0.6667, 0.8333, 0.0692], ["N", 0.5, 0.0, 0.0692], ["N", 0.6667, 0.3333, 0.0692], ["N", 0.8333, 0.6667, 0.0692], ["N", 0.8333, 0.1667, 0.0692], ["Ga", 0.0, 0.5, 0.111], ["Ga", 0.1667, 0.8333, 0.111], ["Ga", 0.0, 0.0, 0.111], ["Ga", 0.1667, 0.3333, 0.111], ["Ga", 0.3333, 0.6667, 0.111], ["Ga", 0.3333, 0.1667, 0.111], ["Ga", 0.5, 0.5, 0.111], ["Ga", 0.6667, 0.8333, 0.111], ["Ga", 0.5, 0.0, 0.111], ["Ga", 0.6667, 0.3333, 0.111], ["Ga", 0.8333, 0.6667, 0.111], ["Ga", 0.8333, 0.1667, 0.111], ["N", 0.1667, 0.6667, 0.1247], ["N", 0.3333, 1.0, 0.1247], ["N", 0.1667, 0.1667, 0.1247], ["N", 0.3333, 0.5, 0.1247], ["N", 0.5, 0.8333, 0.1247], ["N", 0.5, 0.3333, 0.1247], ["N", 0.6667, 0.6667, 0.1247], ["N", 0.8333, 1.0, 0.1247], ["N", 0.6667, 0.1667, 0.1247], ["N", 0.8333, 0.5, 0.1247], ["N", 0.0, 0.8333, 0.1247], ["N", 1.0, 0.3333, 0.1247], ["Ga", 0.1667, 0.6667, 0.1665], ["Ga", 0.3333, 1.0, 0.1665], ["Ga", 0.1667, 0.1667, 0.1665], ["Ga", 0.3333, 0.5, 0.1665], ["Ga", 0.5, 0.8333, 0.1665], ["Ga", 0.5, 0.3333, 0.1665], ["Ga", 0.6667, 0.6667, 0.1665], ["Ga", 0.8333, 1.0, 0.1665], ["Ga", 0.6667, 0.1667, 0.1665], ["Ga", 0.8333, 0.5, 0.1665], ["Ga", 0.0, 0.8333, 0.1665], ["Ga", 1.0, 0.3333, 0.1665], ["N", 0.0, 0.5, 0.1802], ["N", 0.1667, 0.8333, 0.1802], ["N", 0.0, 0.0, 0.1802], ["N", 0.1667, 0.3333, 0.1802], ["N", 0.3333, 0.6667, 0.1802], ["N", 0.3333, 0.1667, 0.1802], ["N", 0.5, 0.5, 0.1802], ["N", 0.6667, 0.8333, 0.1802], ["N", 0.5, 0.0, 0.1802], ["N", 0.6667, 0.3333, 0.1802], ["N", 0.8333, 0.6667, 0.1802], ["N", 0.8333, 0.1667, 0.1802], ["Ga", 0.0, 0.5, 0.2221], ["Ga", 0.1667, 0.8333, 0.2221], ["Ga", 0.0, 0.0, 0.2221], ["Ga", 0.1667, 0.3333, 0.2221], ["Ga", 0.3333, 0.6667, 0.2221], ["Ga", 0.3333, 0.1667, 0.2221], ["Ga", 0.5, 0.5, 0.2221], ["Ga", 0.6667, 0.8333, 0.2221], ["Ga", 0.5, 0.0, 0.2221], ["Ga", 0.6667, 0.3333, 0.2221], ["Ga", 0.8333, 0.6667, 0.2221], ["Ga", 0.8333, 0.1667, 0.2221], ["N", 0.1667, 0.6667, 0.2357], ["N", 0.3333, 1.0, 0.2357], ["N", 0.1667, 0.1667, 0.2357], ["N", 0.3333, 0.5, 0.2357], ["N", 0.5, 0.8333, 0.2357], ["N", 0.5, 0.3333, 0.2357], ["N", 0.6667, 0.6667, 0.2357], ["N", 0.8333, 1.0, 0.2357], ["N", 0.6667, 0.1667, 0.2357], ["N", 0.8333, 0.5, 0.2357], ["N", 0.0, 0.8333, 0.2357], ["N", 1.0, 0.3333, 0.2357], ["H", 0.3333, 1.0, 0.2575], ["H", 0.1667, 0.1667, 0.2575], ["H", 0.3333, 0.5, 0.2575], ["H", 0.5, 0.8333, 0.2575], ["H", 0.6667, 0.6667, 0.2575], ["H", 0.6667, 0.1667, 0.2575], ["H", 0.8333, 0.5, 0.2575], ["H", 0.0, 0.8333, 0.2575], ["H", 1.0, 0.3333, 0.2575], ["Si", 0.8692, 0.3475, 0.7413], ["O", 0.9224, 0.4714, 0.7169], ["Si", 0.7014, 0.769, 0.9012], ["O", 0.4128, 0.4611, 0.8194], ["O", 0.3515, 0.9645, 0.7482], ["O", 0.119, 0.2868, 0.6426], ["Si", 0.2238, 0.8872, 0.6666], ["Si", 0.785, 0.5164, 0.8248], ["O", 0.7448, 0.3374, 0.7604], ["O", 0.1855, 0.3408, 0.9599], ["O", 0.2076, 0.3226, 0.9019], ["O", 0.0336, 0.5053, 0.642], ["O", 0.3552, 0.7439, 0.7371], ["O", 0.2846, 0.9966, 0.9156], ["O", 0.2126, 0.7223, 0.8445], ["Si", 0.407, 0.6954, 0.8895], ["O", 0.8254, 0.5189, 0.9137], ["O", 0.572, 0.7539, 0.8822], ["Si", 0.1163, 0.1519, 0.658], ["O", 0.1716, 0.1293, 0.8305], ["O", 0.7622, 0.6502, 0.8239], ["Si", 0.6401, 0.8322, 0.7818], ["O", 0.0724, 0.2125, 0.7471], ["O", 0.3159, 0.6316, 0.638], ["O", 0.8028, 0.9313, 0.9119], ["O", 0.2615, 0.9612, 0.8501], ["O", 0.2849, 0.0464, 0.7945], ["Si", 0.5748, 0.4531, 0.6544], ["Si", 0.3723, 0.5384, 0.7964], ["Si", 0.8514, 0.0138, 0.9418], ["O", 0.3746, 0.8231, 0.8864], ["Pr", 0.5687, 0.9784, 0.7192], ["O", 0.4791, 0.2358, 0.7635], ["O", 0.4639, 0.1757, 0.6288], ["Si", 0.1344, 0.2513, 0.9307], ["Si", 0.8622, 0.8056, 0.8114], ["O", 0.0157, 0.8414, 0.9177], ["O", 0.8151, 0.1488, 0.6355], ["Si", 0.9272, 0.7851, 0.6734], ["O", 0.7849, 0.7034, 0.8858], ["O", 0.6952, 0.3916, 0.962], ["O", 0.7154, 0.0515, 0.6812], ["Si", 0.7367, 0.5347, 0.8868], ["Si", 0.2982, 0.0916, 0.8279], ["O", 0.6523, 0.9148, 0.7537], ["O", 0.5339, 0.98, 0.6371], ["O", 0.2667, 0.583, 0.8108], ["O", 0.6608, 0.3878, 0.8078], ["O", 0.1736, 0.4961, 0.6858], ["O", 0.371, 0.0256, 0.6793], ["O", 0.1253, 0.7469, 0.7243], ["O", 0.2672, 0.1688, 0.6583], ["O", 0.7914, 0.4886, 0.8586], ["Si", 0.14, 0.9996, 0.9085], ["O", 0.9594, 0.174, 0.9354], ["O", 0.9113, 0.6355, 0.756], ["O", 0.6443, 0.6962, 0.9323], ["O", 0.142, 0.1041, 0.9327], ["Si", 0.0962, 0.3273, 0.771], ["O", 0.8175, 0.21, 0.7229], ["O", 0.8276, 0.8474, 0.6838], ["Pr", 0.3754, 0.3675, 0.864], ["O", 0.0041, 0.0176, 0.6405], ["Si", 0.0332, 0.0581, 0.8498], ["Si", 0.1993, 0.5707, 0.8414], ["O", 0.1496, 0.8814, 0.9645], ["O", 0.1679, 0.7324, 0.7777], ["O", 0.486, 0.7172, 0.9709], ["Si", 0.9606, 0.6329, 0.7232], ["O", 0.3665, 0.1512, 0.9636], ["O", 0.0466, 0.4284, 0.844], ["O", 0.5896, 0.1244, 0.7949], ["O", 0.2661, 0.438, 0.7704], ["O", 0.9325, 0.5584, 0.8085], ["O", 0.7816, 0.8249, 0.7852], ["O", 0.6947, 0.456, 0.634], ["O", 0.9039, 0.92, 0.8367], ["O", 0.8848, 0.6613, 0.6975], ["O", 0.8769, 0.6707, 0.9619], ["O", 0.4323, 0.2212, 0.8403], ["O", 0.4463, 0.4365, 0.6353], ["Si", 0.3295, 0.0906, 0.7615], ["O", 0.3121, 0.3425, 0.7157], ["Si", 0.4126, 0.171, 0.6612], ["O", 0.0102, 0.4025, 0.7606], ["O", 0.9891, 0.1741, 0.8554], ["Si", 0.3412, 0.8744, 0.8553], ["Si", 0.0068, 0.6841, 0.7851], ["O", 0.2182, 0.7418, 0.6736], ["Si", 0.6317, 0.054, 0.8206], ["O", 0.6752, 0.8523, 0.6423], ["Pr", 0.3707, 0.5668, 0.7138], ["Si", 0.1864, 0.595, 0.6586], ["Si", 0.9902, 0.8287, 0.951], ["Si", 0.9578, 0.2654, 0.8325], ["O", 0.5256, 0.318, 0.6764], ["O", 0.6423, 0.9218, 0.8097], ["O", 0.2198, 0.0972, 0.7395], ["O", 0.4139, 0.9413, 0.9619], ["Si", 0.6176, 0.274, 0.7827], ["O", 0.5564, 0.7742, 0.6941], ["O", 0.9718, 0.4986, 0.9591], ["O", 0.4987, 0.9755, 0.8426], ["O", 0.0043, 0.817, 0.7991], ["O", 0.0904, 0.0266, 0.879], ["O", 0.7408, 0.0072, 0.9658], ["Si", 0.249, 0.7917, 0.7474], ["Pr", 0.9382, 0.2894, 0.6776], ["Si", 0.8378, 0.5039, 0.9472], ["O", 0.0287, 0.2611, 0.8021], ["O", 0.4672, 0.4787, 0.9602], ["Si", 0.1748, 0.2015, 0.7231], ["O", 0.0754, 0.1554, 0.6927], ["O", 0.5038, 0.6728, 0.7812], ["Si", 0.4863, 0.6162, 0.9448], ["O", 0.3825, 0.6213, 0.9206], ["O", 0.8926, 0.7247, 0.6417], ["O", 0.3075, 0.5725, 0.8666], ["O", 0.0915, 0.8924, 0.6805], ["O", 0.5724, 0.4531, 0.8904], ["Si", 0.6799, 0.009, 0.6488], ["O", 0.7858, 0.185, 0.8314], ["Si", 0.3208, 0.0034, 0.9495], ["O", 0.9264, 0.9298, 0.9625], ["O", 0.6183, 0.5991, 0.6719], ["O", 0.2185, 0.9023, 0.6332], ["Si", 0.6674, 0.7654, 0.6734]]}, "definitions": "The barrier for holes is the channel's valence edge less the insulator's, and that for electrons is the insulator's conduction edge less the channel's. By our own rule, the glass's valence edge passes over one filled level for every 20 anions, which in oxides usually puts it 0.2 to 0.7 eV under the highest, and with nitrogen can put it further. Its conduction edge passes over up to as many empty levels that are spread over fewer than ten atoms.", "run_times": ["r²SCAN and HSE06 on the channel's crystal in our DFT code (4 atoms): 11 s on 16 vCPUs (Intel Xeon).", "melt, quench and vibrations of the glass with PET-MAD, 6 runs (115 atoms): 2,128 to 2,393 s each on 4 vCPUs (AMD EPYC).", "r²SCAN relaxation of the glass in our DFT code, 6 runs (115 atoms): 228 to 1,319 s each on 16 vCPUs (Intel Xeon).", "levels of the glass in our DFT code, once with HSE06 and twice with dielectric-dependent PBE0, 6 runs (115 atoms): 410 to 557 s each on 16 vCPUs (Intel Xeon).", "melt and quench of the insulator on the channel with PET-MAD, 10 runs (295 atoms): 1,626 to 1,943 s each on 16 vCPUs (AMD EPYC, Intel Xeon).", "r²SCAN relaxation of the stack in our DFT code, 10 runs (385 atoms): 667 to 1,728 s each on 16 vCPUs (Intel Xeon)."]}